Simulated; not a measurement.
{"formula": "AgNi2CoF8", "space_group": "Cmmm", "property": "core-level binding energy in X-ray photoemission", "of": {"line": "Ag 3d5/2"}, "method": {"name": "r²SCAN+U (U = 2.4 eV on Ni and 2.3 eV on Co) without the valence electrons' spin–orbit coupling, with a core electron taken out of one atom in a supercell of 48 atoms, and the valence electrons relaxed (ΔSCF)", "program": "dft", "known_error": "We have set no line with a U against a measurement. Without one, r²SCAN's own energies in crystals with a gap were usually too high, by up to 1.3 eV for a 1s line and 3.8 for others."}, "notes": ["Counted from the valence band's top, an energy tells as much of that top as of the atom's charge, and a spectrum that is counted from the Fermi level would lie higher.", "The energies are the calculation's own, with no measured line to set their scale. In the supercell, the DFT code's search for a lower state of the electrons was off. Satellites, vibrations and surfaces are left out.", "The remaining notes are on the crystal's structure and ground state.", "r²SCAN+U can choose the wrong magnetic order, or give one to a crystal that really has none."], "caution": "Some of these results are doubtful; see the notes after them.", "structure": {"cell": {"a": 6.67, "b": 6.694, "c": 6.491}, "sites": [["Ag", "2a", 0, 0, 0], ["Ni", "4l", 0, 0.5, 0.2586], ["Co", "2d", 0, 0, 0.5], ["F", "4g", 0.3169, 0, 0], ["F", "4h", 0.3048, 0, 0.5], ["F", "8n", 0, 0.2067, 0.2769]], "relaxed_in": "r²SCAN+U (U = 2.4 eV on Ni and 2.3 eV on Co)", "starting_structure": "a calculated one from the Alexandria database"}, "values": {"binding_energy_from_the_valence_band_top_eV": null, "counted_from": "the valence band's top"}, "ground_state": {"method": "r²SCAN+U", "program": "dft", "energy_above_hull_meV_per_atom": 36, "magnetic_order": "ferrimagnetic"}, "notes_on_the_results": {"notes": ["The hole leaves the supercell charged, and the permittivity with which that is corrected for couldn't be calculated. So the energies are too low, by up to about 1.5 eV in a supercell of the usual size, and aren't counted as this crystal's values. The range over the sites needs no such correction.", "These are the figures that aren't counted. Ag 364.98 eV.", "The spins were started in the crystal's ferrimagnetic order. The calculated moment on Ag, if it is real, would split the line into a multiplet. The hole's spin is lined up with it in the cheaper way, and only that one energy is given. Whether the hole leaves its atom in the same spin state isn't checked.", "The DFT code warns that with the hole the electrons may not have ended in the intended state or in the lowest, so that energy is less sure.", "The remaining notes are on the crystal's structure and ground state.", "The crystal has moments on Ag, which has no U, and in our tests on such compounds so narrow a gap in r²SCAN+U was typically a seventh of HSE06's."]}, "run_times": {"this_property": ["r²SCAN+U single point, 2 runs (12 atoms, spin-polarised): 10 s (64 k-points) and 23 s (256 k-points) on 4 vCPUs (AMD EPYC).", "r²SCAN+U ΔSCF core-level binding energy from a ground state and a core-hole run (48 atoms, 16 k-points, spin-polarised): 80 s on 16 vCPUs (AMD EPYC).", "r²SCAN single point (12 atoms, 64 k-points, spin-polarised): 16 s on 4 vCPUs (AMD EPYC).", "r²SCAN ΔSCF core-level binding energy from a ground state and a core-hole run (48 atoms, 4×4×4 k-mesh, spin-polarised): 4.4 min on 16 vCPUs (AMD EPYC).", "Together these used 96 vCPU-minutes."]}}